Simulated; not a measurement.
{"series": "The ions of RuH₂₋ₙFₙ, in the gas", "what_changes": "the number of H ligands that F replaces, n", "about": "These values are gathered from the members' own records, and the series may have further members that aren't given here. A pair of members is compared in the methods that have both. The methods disagree on it if two put it in opposite orders, each by more than any stated margin, and it's otherwise too close to tell if one is within that margin. Signs are counted likewise. A percentage is null where the mean size is within the margin. Agreement between methods doesn't show that they're right.", "quantities": [{"quantity": "the vertical ionisation energy, in eV", "methods_and_checks": ["Single points in PySCF, in a triple-zeta basis with diffuse functions (quadruple zeta for CCSD(T)), on ωB97X-D3(BJ) structures, with a shared spin–orbit shift and, unless the value is vertical, zero-point energy. A member may never have been made. The check that follows covers only the members that are marked as within it. On 24 measured vertical ionisation energies of transition metals' compounds (d⁰ and d¹⁰ halides and oxides, metallocenes and two carbonyls), ωB97M-V is off by a mean of 0.22 eV (2.3%), which passes the limit of 5% that was set beforehand, as do its trends."], "members": [{"member": "RuH2", "ωB97M-V": 8.36, "PBE0-D3(BJ)": 8.32, "r²SCAN-D4": 8.37, "B2GP-PLYP-D3(BJ)": 8.35, "CCSD(T)": 8.29}, {"member": "RuHF", "note": "In the reference determinant of B2GP-PLYP-D3(BJ), RuHF⁺ at the neutral's structure is a mixture of spins (⟨S²⟩ is 4.13, against 3.75 for a pure quartet), which makes B2GP-PLYP-D3(BJ) less sure. The triplet of RuHF lies too close to its quintet to be sure of its spin.", "ωB97M-V": 9.84, "PBE0-D3(BJ)": 9.91, "r²SCAN-D4": 9.85, "B2GP-PLYP-D3(BJ)": 10.04, "CCSD(T)": 10.03}, {"member": "RuF2", "ωB97M-V": 10.5, "PBE0-D3(BJ)": 10.53, "r²SCAN-D4": 10.35, "B2GP-PLYP-D3(BJ)": 10.59, "CCSD(T)": 10.67}], "agreement": {"margin": 0.05, "all methods": {"on_each_member's_sign": {"agree": 3, "disagree": 0}, "on_each_pair's_order": {"agree": 3, "disagree": 0}}, "PBE0-D3(BJ) against ωB97M-V": {"on_each_member's_sign": {"agree": 3, "disagree": 0}, "on_each_pair's_order": {"agree": 3, "disagree": 0}, "mean_difference": 0.02, "mean_absolute_difference_as_percent_of_the_mean_size": 0.5, "mean_absolute_difference_in_changes_between_members_as_percent_of_their_mean_size": 5.1}, "r²SCAN-D4 against ωB97M-V": {"on_each_member's_sign": {"agree": 3, "disagree": 0}, "on_each_pair's_order": {"agree": 3, "disagree": 0}, "mean_difference": -0.0433, "mean_absolute_difference_as_percent_of_the_mean_size": 0.6, "mean_absolute_difference_in_changes_between_members_as_percent_of_their_mean_size": 7.5}, "B2GP-PLYP-D3(BJ) against ωB97M-V": {"on_each_member's_sign": {"agree": 3, "disagree": 0}, "on_each_pair's_order": {"agree": 3, "disagree": 0}, "mean_difference": 0.0933, "mean_absolute_difference_as_percent_of_the_mean_size": 1.0, "mean_absolute_difference_in_changes_between_members_as_percent_of_their_mean_size": 9.8}, "CCSD(T) against ωB97M-V": {"on_each_member's_sign": {"agree": 3, "disagree": 0}, "on_each_pair's_order": {"agree": 3, "disagree": 0}, "mean_difference": 0.0967, "mean_absolute_difference_as_percent_of_the_mean_size": 1.5, "mean_absolute_difference_in_changes_between_members_as_percent_of_their_mean_size": 12.1}}}, {"quantity": "the adiabatic ionisation energy, in eV", "methods_and_checks": ["Single points in PySCF, in a triple-zeta basis with diffuse functions (quadruple zeta for CCSD(T)), on ωB97X-D3(BJ) structures, with a shared spin–orbit shift and, unless the value is vertical, zero-point energy. A member may never have been made. Each ion has the lowest form that any start reached. Other isomers weren't searched for, and may lie lower. The check that follows covers only the members that are marked as within it. On 23 measured adiabatic ionisation energies of transition metals' compounds (small oxides, carbonyls, Cp compounds and three monofluorides), ωB97M-V is off by a mean of 0.22 eV (2.9%), which passes the limit of 5% that was set beforehand, as do its trends."], "members": [{"member": "RuH2", "note": "RuH2⁺ has 1 new H–H contact at a bonding distance (0.82 Å). So this value isn't comparable with an intact ion's.", "ωB97M-V": 7.32, "PBE0-D3(BJ)": 7.45, "r²SCAN-D4": 7.69, "B2GP-PLYP-D3(BJ)": 7.34, "CCSD(T)": 7.42}, {"member": "RuHF", "note": "The triplet of RuHF lies too close to its quintet to be sure of its spin.", "ωB97M-V": 8.9, "PBE0-D3(BJ)": 8.91, "r²SCAN-D4": 8.82, "B2GP-PLYP-D3(BJ)": 8.94, "CCSD(T)": 8.98}, {"member": "RuF2", "ωB97M-V": 10.29, "PBE0-D3(BJ)": 10.31, "r²SCAN-D4": 10.21, "B2GP-PLYP-D3(BJ)": 10.4, "CCSD(T)": 10.49}], "agreement": {"margin": 0.05, "all methods": {"on_each_member's_sign": {"agree": 3, "disagree": 0}, "on_each_pair's_order": {"agree": 3, "disagree": 0}}, "PBE0-D3(BJ) against ωB97M-V": {"on_each_member's_sign": {"agree": 3, "disagree": 0}, "on_each_pair's_order": {"agree": 3, "disagree": 0}, "mean_difference": 0.0533, "mean_absolute_difference_as_percent_of_the_mean_size": 0.6, "mean_absolute_difference_in_changes_between_members_as_percent_of_their_mean_size": 4.0}, "r²SCAN-D4 against ωB97M-V": {"on_each_member's_sign": {"agree": 3, "disagree": 0}, "on_each_pair's_order": {"agree": 3, "disagree": 0}, "mean_difference": 0.07, "mean_absolute_difference_as_percent_of_the_mean_size": 2.0, "mean_absolute_difference_in_changes_between_members_as_percent_of_their_mean_size": 15.2}, "B2GP-PLYP-D3(BJ) against ωB97M-V": {"on_each_member's_sign": {"agree": 3, "disagree": 0}, "on_each_pair's_order": {"agree": 3, "disagree": 0}, "mean_difference": 0.0567, "mean_absolute_difference_as_percent_of_the_mean_size": 0.6, "mean_absolute_difference_in_changes_between_members_as_percent_of_their_mean_size": 3.0}, "CCSD(T) against ωB97M-V": {"on_each_member's_sign": {"agree": 3, "disagree": 0}, "on_each_pair's_order": {"agree": 3, "disagree": 0}, "mean_difference": 0.127, "mean_absolute_difference_as_percent_of_the_mean_size": 1.4, "mean_absolute_difference_in_changes_between_members_as_percent_of_their_mean_size": 4.0}}}, {"quantity": "the adiabatic electron affinity, in eV", "methods_and_checks": ["Single points in PySCF, in a triple-zeta basis with diffuse functions (quadruple zeta for CCSD(T)), on ωB97X-D3(BJ) structures, with a shared spin–orbit shift and, unless the value is vertical, zero-point energy. A member may never have been made. Each ion has the lowest form that any start reached. Other isomers weren't searched for, and may lie lower. The check that follows covers only the members that are marked as within it. On 36 measured adiabatic electron affinities of transition metals' compounds (mostly oxides and carbonyls, with only two halides), ωB97M-V is off by a mean of 0.20 eV (9.8%), which passes the limit of 12% that was set beforehand, as do its trends."], "members": [{"member": "RuH2", "ωB97M-V": 1.06, "PBE0-D3(BJ)": 0.87, "r²SCAN-D4": 0.85, "B2GP-PLYP-D3(BJ)": 0.98, "CCSD(T)": 1.07}, {"member": "RuHF", "note": "The triplet of RuHF lies too close to its quintet to be sure of its spin.", "ωB97M-V": 1.96, "PBE0-D3(BJ)": 1.75, "r²SCAN-D4": 1.78, "B2GP-PLYP-D3(BJ)": 1.92, "CCSD(T)": 1.91}, {"member": "RuF2", "ωB97M-V": 2.02, "PBE0-D3(BJ)": 1.82, "r²SCAN-D4": 1.88, "B2GP-PLYP-D3(BJ)": 2.0, "CCSD(T)": 2.01}], "agreement": {"margin": 0.05, "all methods": {"on_each_member's_sign": {"agree": 3, "disagree": 0}, "on_each_pair's_order": {"agree": 3, "disagree": 0}}, "PBE0-D3(BJ) against ωB97M-V": {"on_each_member's_sign": {"agree": 3, "disagree": 0}, "on_each_pair's_order": {"agree": 3, "disagree": 0}, "mean_difference": -0.2, "mean_absolute_difference_as_percent_of_the_mean_size": 11.9, "mean_absolute_difference_in_changes_between_members_as_percent_of_their_mean_size": 2.1}, "r²SCAN-D4 against ωB97M-V": {"on_each_member's_sign": {"agree": 3, "disagree": 0}, "on_each_pair's_order": {"agree": 3, "disagree": 0}, "mean_difference": -0.177, "mean_absolute_difference_as_percent_of_the_mean_size": 10.5, "mean_absolute_difference_in_changes_between_members_as_percent_of_their_mean_size": 7.3}, "B2GP-PLYP-D3(BJ) against ωB97M-V": {"on_each_member's_sign": {"agree": 3, "disagree": 0}, "on_each_pair's_order": {"agree": 3, "disagree": 0}, "mean_difference": -0.0467, "mean_absolute_difference_as_percent_of_the_mean_size": 2.8, "mean_absolute_difference_in_changes_between_members_as_percent_of_their_mean_size": 6.3}, "CCSD(T) against ωB97M-V": {"on_each_member's_sign": {"agree": 3, "disagree": 0}, "on_each_pair's_order": {"agree": 3, "disagree": 0}, "mean_difference": -0.0167, "mean_absolute_difference_as_percent_of_the_mean_size": 1.4, "mean_absolute_difference_in_changes_between_members_as_percent_of_their_mean_size": 6.3}}}, {"quantity": "the peak of the total cross section for ionisation by electrons, in Å²", "methods_and_checks": ["The binary-encounter-Bethe (BEB) model, on PySCF's Hartree–Fock orbitals with its threshold moved to DFT's ionisation energy, or on G₀W₀'s levels from ωB97X-D3(BJ). Both have core potentials beyond Ne. On 1 measured peak cross section of a transition metal's compound, BEB on Hartree–Fock's levels is off by 0.30 Å² (2.0%), but that is too few to judge."], "members": [{"member": "RuH2", "BEB on Hartree–Fock's levels": 7.44, "BEB on G₀W₀'s levels": 8.46}, {"member": "RuHF", "note": "The triplet of RuHF lies too close to its quintet to be sure of its spin.", "BEB on Hartree–Fock's levels": 5.95, "BEB on G₀W₀'s levels": 7.23}, {"member": "RuF2", "BEB on Hartree–Fock's levels": 6.28, "BEB on G₀W₀'s levels": 7.77}], "agreement": {"BEB on G₀W₀'s levels against BEB on Hartree–Fock's levels": {"on_each_member's_sign": {"agree": 3, "disagree": 0}, "on_each_pair's_order": {"agree": 3, "disagree": 0}, "mean_difference": 1.26, "mean_absolute_difference_as_percent_of_the_mean_size": 19.3, "mean_absolute_difference_in_changes_between_members_as_percent_of_their_mean_size": 31.5}}}, {"quantity": "the mean static electronic polarisability, in Å³", "methods_and_checks": ["ωB97M-V without its VV10 term, in PySCF, with all electrons in x2c-TZVPPall and diffuse functions. The polarisability is the electronic part alone, from the dipole in small static fields. The check that follows covers only the members that are marked as within it. On 16 measured polarisabilities (of hydrides, halides, three metallocenes and OsO4), ωB97M-V is off by a mean of 0.31 Å³ (3.6%), which passes the limit of 6% that was set beforehand, as do its trends."], "members": [{"member": "RuH2", "ωB97M-V": 6.13}, {"member": "RuHF", "note": "The triplet of RuHF lies too close to its quintet to be sure of its spin.", "ωB97M-V": 5.68}, {"member": "RuF2", "ωB97M-V": 4.79}]}]}